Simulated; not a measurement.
{"formula": "LiP2", "space_group": "P2_1/c", "property": "refractive index and optical absorption", "method": {"name": "r²SCAN by independent particles, moved to HSE06's gap, without excitons, local fields, phonons or spin–orbit coupling", "program": "dft", "known_error": "In our tests on 54 crystals with direct gaps over 1.2 eV, it missed the refractive index measured below the gap by 3% on average, while Abbe numbers were about a quarter too high, and absorption near the edge was often only half the measured."}, "notes": ["The onsets share the error of HSE06's gap. In our tests on 150 semiconductors to which it gave 1 to 4 eV, HSE06 missed the measured gap by 0.3 eV on average, and was up to about 1 eV too narrow in ionic ones.", "Coordinates of k are in the reciprocal axes of the conventional cell.", "The remaining notes are on the crystal's structure and ground state.", "The gap in r²SCAN is typically 20 to 30% too narrow, by our tests."], "caution": "The crystal's structure or ground state is in some doubt; see the notes after the results.", "structure": {"cell": {"a": 6.128, "b": 5.11, "c": 7.771, "beta": 113.75}, "sites": [["Li", "4e", 0.1472, 0.0465, 0.4059], ["P", "4e", 0.273, 0.7393, 0.6949], ["P", "4e", 0.409, 0.0886, 0.0861]], "relaxed_in": "r²SCAN", "starting_structure": "a guess, made by putting other elements into another crystal's structure, and relaxing or resizing it with learned potentials"}, "values": {"refractive_index_at_long_wavelengths": 2.74, "electronic_permittivity": 7.52, "refractive_index_at_589_nm": 3.04, "refractive_index_at_589_nm_by_polarisation": {"nearly perpendicular to the bc plane": 2.85, "at 9° from c": 3.13, "along b": 3.13}, "birefringence_at_long_wavelengths": 0.176, "birefringence_at_589_nm": 0.283, "abbe_number": null, "onset_of_direct_absorption_at_1_per_μm_eV": 2.35, "onset_above_band_gap_eV": 0.52, "onset_of_direct_absorption_at_10_per_μm_eV": 2.96, "direct_absorption_at_589_nm_per_μm": 0, "efficiency_of_an_ideal_solar_cell_0.5_μm_thick_by_direct_absorption_percent": 11.2}, "ground_state": {"method": "r²SCAN", "program": "dft", "energy_above_hull_meV_per_atom": 0, "magnetic_order": "none"}, "notes_on_the_results": {"notes": ["Every transition is moved up by 0.50 eV, which makes the least direct gap 2.23 eV, as in HSE06. The band gap in HSE06 is 1.83 eV, and without phonons nothing is absorbed between the two.", "The transition across r²SCAN's least direct gap, at a point near k = (0.01, 0, −0.18), is weak: its Kane energy 2|p|²/m is 0.13 eV, as a mean over polarisations. The first transition at that point whose mean Kane energy is 1 eV or more lies 0.97 eV higher.", "Some polarisation reaches 1 per μm at 2.31 eV, and at 2.69 eV all of them do, a spread of 0.38 eV. The first polarisation lies at 12° from c and the last at 7° from a, 85° apart.", "Up to 9 eV, the mean ε₂, smoothed by 0.1 eV, has peaks of 11 at 4.8 eV and 11 at 6.6 eV.", "The mean index rises by 0.3067 from 656 to 486 nm, for an Abbe number of 6.6, which doesn't count, since the crystal absorbs at or near those wavelengths.", "Sunlight (AM1.5G) offers 18.9 mA/cm² above the band gap of 1.83 eV, of which a film 500 nm thick on a mirror, with no reflection at its front, absorbs 8.1 by direct transitions. With only the radiative loss of a perfect absorber with that gap, a film's efficiency would be 11.2%. With so indirect a gap a real film also absorbs with a phonon's help, as silicon does, and could be far more efficient.", "The remaining notes are on the crystal's structure and ground state.", "Learned potentials relaxed some other structures of this formula and put them higher, and DFT didn't calculate them, so one may still be lower."]}, "run_times": {"this_property": ["HSE06 single point with band energies (12 atoms, 72 k-points, bands at 8 k-points): 17 s on 16 vCPUs (Intel Xeon).", "r²SCAN single point with independent-particle optics (12 atoms, 72 k-points, 36-point k-mesh for the optics, 71 bands, k·p interpolation between the k-points): 26 s on 4 vCPUs (Intel Xeon).", "r²SCAN single point with independent-particle optics (12 atoms, 72 k-points, 1 k-point for the optics, 20 empty bands): 9 s on 4 vCPUs (Intel Xeon).", "Together these used 6.9 vCPU-minutes."]}}